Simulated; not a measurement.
{"formula": "AgAu4", "space_group": "I4/m", "property": "Bader charges", "method": {"name": "r²SCAN, with Bader's analysis of the density", "program": "our DFT code", "known_error": "In our tests on over 100 crystals, our DFT code's and VASP's mean charges of an element differed by 0.01 e in the median, and by about 0.3 e at most, in perchlorates, where our DFT code's match a calculation with all the electrons."}, "notes": ["A Bader charge is not an oxidation state: in a salt it's usually smaller, and in an alloy it also counts how the atoms share the space.", "Our own script averages the atoms' charges, and gives any maximum of the density on a bond between two like atoms of a non-metal or metalloid to those atoms.", "Electrons between the atoms, as in an electride, count as an atom's unless the density has a maximum there.", "The values leave out spin–orbit coupling."], "values": {"mean_charges_e": {"Ag": 0.3, "Au": -0.08}, "mean_basin_volumes_Å3": {"Ag": 15.2, "Au": 18.1}}, "structure": {"cell": {"a": 6.509, "c": 4.124}, "sites": [["Ag", "2a", 0, 0, 0], ["Au", "8h", 0.2004, 0.3997, 0]], "relaxed_in": "r²SCAN", "starting_structure": "a calculated one from the Alexandria database"}, "ground_state": {"method": "r²SCAN", "program": "our DFT code", "energy_above_hull_meV_per_atom": 4, "magnetic_order": "none"}, "run_times": {"this_property": ["Our DFT code, r²SCAN single point with Bader charges (5 atoms, 1,215 k-points): 15 s on 4 vCPUs (AMD EPYC)."]}}